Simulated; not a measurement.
{"material": "amorphous SiO₂/largely crystalline HfO₂ with an oxide layer of 50% Dy and 50% La, at 3.6×10¹⁴ cations/cm²", "family": "thinner and thicker dipole layers between amorphous silica and largely crystalline hafnia", "design": {"dopant": "La", "codopant": "Dy", "share": 50, "cations": 4}, "added_cations_1e14_per_cm2": {"Dy": 1.81, "La": 1.81}, "method": "Learned potentials made this structure. NEP89 quenched the two films, and PET-MAD relaxed them, and then, with every mass set to 25 u, melted the middle of the stack at 5000 K, held it at 3200 K for 4.5 ps, cooled it to 1400 K in 9 ps and then to 100 K, and relaxed it. r²SCAN in our DFT code at 500 eV (PAW, Γ point, dipole correction) then relaxed it for up to 12 steps, towards 0.12 eV/Å. Atoms tagged 0 stayed where the potentials put them, and those tagged 2 moved as one body. The undoped stacks' and crystalline oxides' values were calculated beforehand in our DFT code, with the same PAW files. A threshold shift is the vacuum step of a blank, which is the same stack with a layer of HfO₂, less this stack's. The learned potential is poor for open 4f shells, so it melted Y in place of Dy, and only the DFT relaxation tells the two apart. There Dy is trivalent, with its 4f electrons held in the core, so their levels are left out of the gap. The blank's layer has as many cations as this one. What HSE06 adds to the blank is taken from a blank with eight. No cell was tested for whether bonds still join the silica to the hafnia.", "check_against_measurements": "At this dose the method failed its check. With La, Al and Y, mean shifts from the blank were 0.165 V off, where predicting no shift gives 0.166, though the three came out in the measured order. From the stack with no layer, which wasn't the check's zero, they were 0.05 V off. The measured values were interpolated or scaled from other doses, and the other elements and quantities are unchecked at this one. Measured with Dy alone, in other stacks: about −0.25 V from a 1 nm cap, of which an unknown share reached the interface (Van Elshocht et al., Journal of Vacuum Science and Technology B 27, 209, 2009). Measured with La alone, in other stacks: −55 mV for each 10¹⁴/cm² (Suarez-Segovia et al., IEEE Electron Device Letters), and −0.35 V from a cap of unknown dose (Sato et al., VLSI Symposium 2008).", "limits": "There is no silicon channel, gate metal or fixed charge, and the layer was put at the interface by hand. The potentials have no explicit long-range electrostatics. PET-MAD's energies favour large dipoles more than r²SCAN's do, so it probably exaggerates differences between layers. The slab's free faces can set its gap. The melt's height is fixed by an assumed volume for each oxide, which the added thickness mostly repeats.", "note": "This is one small glass. Its step scatters from glass to glass by 0.6 to 1.2 V, depending on the layer, so only the mean of many is a prediction. A state's shares are as our DFT code divides it among the atoms, and another division would give other shares.", "caution": "Some of these results are doubtful; see the notes after them.", "zero_of_the_shifts": "The blank only adds HfO₂ to HfO₂, which should shift nothing, yet its vacuum step lies 0.21 ± 0.05 V from that of the stack with no layer, for an unknown cause. So the zero of these shifts is unsure by about that much, and those from the blank were mostly more negative than the measured ones.", "threshold_shift_of_all_cells_V": {"mean": -0.312, "standard_error": 0.072, "cells": 128, "mean_from_the_stack_with_no_layer": -0.099}, "r2SCAN": {"vacuum_step_hafnia_less_silica_eV": -0.591, "slab_gap_eV": 4.234, "highest_filled_state_shares": {"Si": 0.0, "O": 0.9, "Hf": 0.02, "La": 0.06, "Dy": 0.02}, "lowest_empty_state_shares": {"Si": 0.0, "O": 0.39, "Hf": 0.61, "La": 0.0, "Dy": 0.0}, "threshold_shift_V": -0.421, "largest_force_left_eV_per_angstrom": 0.098, "dopants": {"Dy": {"effective_coordination_number": 5.65, "oxygen_bond_angstrom": 2.261, "share_of_its_oxygens_on_Si": 0.18, "share_of_its_oxygens_on_Hf": 0.82}, "La": {"effective_coordination_number": 5.03, "oxygen_bond_angstrom": 2.393, "share_of_its_oxygens_on_Si": 0.2, "share_of_its_oxygens_on_Hf": 0.8}}, "Si_O_Si_bridges": 45, "oxygens_on_one_Si": 6, "O_O_bonds": 0}, "structure_from_the_learned_potentials": {"cell_angstrom": [10.5, 10.5, 28.0], "elements": "Si O Si Si Si O O O O Si O O Si O O O O O Si O O Si O O Si Si O Si O Si O O O O Si O O Si O Si O O O Si Si O Si Si Si O Si O O O Si O O O O O O O O Si O O O O O Si O O Hf O Hf O O O O O O Hf O O O Hf Hf O Hf O O Hf Hf Hf O O Hf O Hf O O Hf Hf Hf O Hf O O O Hf O O Hf Hf Hf O O O O O O Hf O O Hf O O O O O O O O O O Hf O O Hf Hf O O O O La Dy Dy O O O O O La O", "tags": "0000100111000100000111001101100111011011100001101100001110011011110010002212121222122121222221112111211221222211221221211221112222211111121111111111111111", "positions_angstrom": [[8.664, 9.329, 6.271], [10.185, 8.838, 6.21], [7.684, 6.596, 6.124], [7.259, 2.282, 8.55], [7.656, 8.748, 11.712], [2.057, 10.131, 6.192], [5.978, 1.662, 7.756], [2.417, 5.846, 11.255], [4.205, 7.615, 11.938], [2.818, 2.371, 9.121], [9.453, 3.037, 5.277], [3.985, 9.291, 7.667], [4.941, 5.082, 6.297], [10.079, 10.218, 9.72], [10.035, 4.465, 7.526], [1.264, 8.725, 8.256], [8.048, 9.364, 7.791], [1.68, 3.224, 8.323], [7.469, 8.053, 8.59], [3.808, 10.381, 12.316], [3.524, 7.363, 9.464], [2.464, 0.539, 11.586], [6.226, 5.941, 5.781], [8.746, 0.332, 5.661], [5.234, 4.403, 9.245], [3.802, 6.499, 10.814], [8.416, 2.32, 7.435], [9.072, 0.648, 10.617], [4.14, 3.236, 9.341], [5.539, 1.998, 6.21], [4.389, 0.881, 5.94], [0.188, 6.21, 12.504], [0.445, 7.674, 10.426], [7.947, 1.429, 9.758], [3.386, 0.126, 6.981], [2.509, 1.821, 10.615], [0.408, 5.067, 9.934], [2.026, 5.938, 6.145], [8.336, 10.193, 11.667], [4.71, 9.139, 11.736], [6.71, 3.696, 9.189], [6.88, 1.986, 5.288], [7.811, 8.13, 5.523], [4.512, 8.522, 8.968], [0.859, 4.606, 8.44], [9.884, 1.63, 11.636], [0.021, 1.454, 13.125], [1.22, 8.806, 6.634], [0.828, 6.204, 11.042], [4.985, 5.421, 10.506], [9.922, 4.499, 5.897], [8.8, 5.603, 5.502], [1.813, 5.718, 7.746], [5.887, 7.891, 8.45], [10.286, 9.778, 15.307], [1.502, 4.811, 14.974], [6.191, 9.18, 12.369], [4.932, 5.23, 7.901], [3.539, 5.602, 5.679], [1.888, 9.779, 10.744], [1.626, 1.128, 12.85], [0.9, 5.006, 5.381], [4.826, 9.54, 10.173], [0.778, 9.1, 9.75], [7.72, 8.129, 10.198], [10.005, 0.217, 14.007], [4.967, 3.49, 5.986], [1.839, 7.519, 5.892], [1.032, 8.73, 14.951], [8.409, 1.913, 5.864], [7.998, 6.759, 7.738], [3.024, 1.074, 8.225], [6.126, 5.185, 21.197], [7.238, 3.435, 20.906], [4.604, 0.103, 18.648], [9.959, 10.433, 20.709], [8.628, 5.063, 18.959], [7.568, 1.686, 22.72], [0.625, 3.173, 16.956], [4.76, 1.683, 22.672], [9.958, 3.428, 20.705], [3.462, 10.432, 22.296], [6.046, 3.462, 17.138], [1.99, 10.432, 20.904], [7.239, 10.437, 20.907], [9.73, 10.488, 18.58], [0.874, 1.682, 21.186], [3.195, 3.242, 16.794], [0.876, 8.682, 21.188], [2.318, 8.684, 22.718], [2.317, 1.685, 22.712], [8.714, 3.433, 22.294], [0.876, 5.181, 21.187], [10.086, 4.267, 15.39], [8.111, 7.124, 17.592], [0.122, 0.104, 16.683], [6.127, 8.687, 21.195], [3.041, 7.39, 17.173], [7.192, 1.688, 17.224], [5.51, 0.434, 16.912], [4.71, 10.435, 20.713], [2.813, 9.13, 16.01], [4.574, 6.838, 18.479], [8.713, 10.435, 22.296], [7.57, 5.184, 22.723], [2.015, 1.583, 17.384], [10.012, 1.684, 22.665], [4.76, 5.184, 22.671], [1.988, 6.932, 20.905], [6.124, 1.686, 21.196], [3.378, 1.793, 18.863], [5.946, 5.209, 19.088], [3.462, 6.932, 22.297], [3.46, 3.432, 22.296], [9.836, 6.753, 18.519], [9.957, 6.932, 20.705], [4.76, 8.682, 22.668], [5.462, 8.703, 18.876], [2.317, 5.182, 22.717], [10.46, 6.007, 16.727], [8.676, 1.852, 18.655], [8.716, 6.933, 22.296], [7.57, 8.689, 22.722], [0.655, 1.57, 19.015], [9.854, 3.462, 18.567], [5.913, 1.707, 19.094], [4.709, 6.933, 20.712], [10.012, 5.181, 22.662], [4.709, 3.433, 20.713], [1.989, 3.434, 20.9], [10.012, 8.678, 22.664], [8.833, 5.614, 14.609], [3.483, 5.145, 18.693], [0.103, 8.644, 18.923], [9.059, 8.706, 15.311], [9.735, 7.162, 13.98], [2.581, 0.83, 15.549], [7.238, 6.936, 20.912], [4.552, 3.435, 18.513], [7.215, 5.216, 17.498], [2.834, 10.079, 17.796], [0.705, 5.162, 19.053], [4.376, 2.605, 13.724], [4.526, 9.083, 15.163], [6.816, 8.692, 16.421], [2.527, 2.89, 14.506], [2.026, 5.294, 17.078], [8.36, 7.781, 12.75], [7.404, 1.242, 15.344], [8.597, 3.728, 16.773], [5.721, 6.537, 16.88], [0.034, 2.794, 14.0], [5.359, 0.834, 14.429], [7.976, 10.148, 17.765]]}, "structure_after_r2SCAN": {"cell_angstrom": [10.5, 10.5, 28.0], "elements": "Si O Si Si Si O O O O Si O O Si O O O O O Si O O Si O O Si Si O Si O Si O O O O Si O O Si O Si O O O Si Si O Si Si Si O Si O O O Si O O O O O O O O Si O O O O O Si O O Hf O Hf O O O O O O Hf O O O Hf Hf O Hf O O Hf Hf Hf O O Hf O Hf O O Hf Hf Hf O Hf O O O Hf O O Hf Hf Hf O O O O O O Hf O O Hf O O O O O O O O O O Hf O O Hf Hf O O O O La Dy Dy O O O O O La O", "tags": "0000100111000100000111001101100111011011100001101100001110011011110010002212121222122121222221112111211221222211221221211221112222211111121111111111111111", "positions_angstrom": [[8.664, 9.329, 6.271], [10.185, 8.838, 6.21], [7.684, 6.596, 6.124], [7.259, 2.282, 8.55], [7.652, 8.65, 11.72], [2.057, 10.131, 6.192], [5.978, 1.662, 7.756], [2.406, 5.778, 11.165], [4.136, 7.57, 11.916], [2.818, 2.366, 9.129], [9.453, 3.037, 5.277], [3.985, 9.291, 7.667], [4.941, 5.082, 6.297], [10.024, 10.128, 9.702], [10.035, 4.465, 7.526], [1.264, 8.725, 8.256], [8.048, 9.364, 7.791], [1.68, 3.224, 8.323], [7.469, 8.053, 8.59], [3.787, 10.305, 12.302], [3.525, 7.351, 9.435], [2.462, 0.489, 11.566], [6.226, 5.941, 5.781], [8.746, 0.332, 5.661], [5.237, 4.397, 9.243], [3.784, 6.465, 10.775], [8.416, 2.32, 7.435], [9.018, 0.565, 10.588], [4.141, 3.232, 9.333], [5.539, 1.998, 6.21], [4.389, 0.881, 5.94], [0.206, 6.111, 12.49], [0.451, 7.631, 10.428], [7.924, 1.396, 9.736], [3.386, 0.126, 6.981], [2.531, 1.794, 10.621], [0.36, 5.037, 9.918], [2.026, 5.938, 6.145], [8.242, 10.132, 11.624], [4.703, 9.068, 11.74], [6.715, 3.695, 9.178], [6.88, 1.986, 5.288], [7.811, 8.13, 5.523], [4.512, 8.522, 8.968], [0.859, 4.606, 8.44], [9.86, 1.518, 11.595], [-0.038, 1.262, 13.083], [1.22, 8.806, 6.634], [0.816, 6.152, 11.027], [4.997, 5.413, 10.499], [9.922, 4.499, 5.897], [8.8, 5.603, 5.502], [1.813, 5.718, 7.746], [5.887, 7.891, 8.45], [10.177, 9.553, 15.226], [1.381, 4.585, 14.907], [6.175, 9.034, 12.395], [4.932, 5.23, 7.901], [3.539, 5.602, 5.679], [1.884, 9.759, 10.692], [1.58, 1.01, 12.819], [0.9, 5.006, 5.381], [4.848, 9.51, 10.189], [0.758, 9.056, 9.748], [7.722, 8.062, 10.19], [9.965, -0.028, 13.896], [4.967, 3.49, 5.986], [1.839, 7.519, 5.892], [0.898, 8.464, 14.874], [8.409, 1.913, 5.864], [7.998, 6.759, 7.738], [3.024, 1.074, 8.225], [5.967, 4.883, 21.122], [7.079, 3.133, 20.832], [4.472, -0.191, 18.576], [9.8, 10.13, 20.634], [8.49, 4.777, 18.891], [7.41, 1.384, 22.646], [0.514, 2.926, 16.891], [4.601, 1.38, 22.598], [9.799, 3.126, 20.63], [3.303, 10.13, 22.221], [5.927, 3.16, 17.084], [1.831, 10.129, 20.829], [7.08, 10.135, 20.832], [9.613, 10.198, 18.513], [0.715, 1.38, 21.111], [3.076, 2.971, 16.73], [0.717, 8.38, 21.113], [2.159, 8.381, 22.643], [2.158, 1.383, 22.637], [8.555, 3.13, 22.219], [0.717, 4.879, 21.112], [9.961, 4.041, 15.34], [7.985, 6.827, 17.507], [0.017, -0.144, 16.607], [5.968, 8.384, 21.12], [2.921, 7.112, 17.09], [7.08, 1.393, 17.184], [5.401, 0.138, 16.845], [4.551, 10.133, 20.638], [2.691, 8.854, 15.934], [4.442, 6.546, 18.399], [8.554, 10.132, 22.22], [7.412, 4.881, 22.648], [1.887, 1.307, 17.319], [9.853, 1.381, 22.59], [4.601, 4.882, 22.596], [1.829, 6.63, 20.83], [5.965, 1.383, 21.121], [3.25, 1.499, 18.786], [5.806, 4.917, 19.012], [3.304, 6.629, 22.222], [3.301, 3.13, 22.221], [9.693, 6.472, 18.451], [9.798, 6.629, 20.63], [4.601, 8.38, 22.593], [5.32, 8.406, 18.78], [2.158, 4.88, 22.642], [10.346, 5.802, 16.632], [8.562, 1.563, 18.585], [8.557, 6.63, 22.221], [7.411, 8.386, 22.647], [0.527, 1.28, 18.938], [9.726, 3.182, 18.498], [5.779, 1.405, 19.024], [4.55, 6.63, 20.637], [9.853, 4.878, 22.587], [4.55, 3.13, 20.638], [1.83, 3.132, 20.825], [9.853, 8.375, 22.589], [8.754, 5.386, 14.494], [3.351, 4.856, 18.632], [-0.028, 8.352, 18.852], [8.935, 8.507, 15.259], [9.706, 6.957, 13.996], [2.459, 0.565, 15.48], [7.079, 6.634, 20.837], [4.414, 3.149, 18.448], [7.082, 4.924, 17.434], [2.714, 9.796, 17.712], [0.559, 4.877, 18.961], [4.267, 2.396, 13.7], [4.391, 8.829, 15.084], [6.685, 8.404, 16.362], [2.418, 2.663, 14.508], [1.896, 5.028, 17.024], [8.402, 7.675, 12.706], [7.325, 0.991, 15.301], [8.486, 3.478, 16.706], [5.589, 6.242, 16.803], [-0.088, 2.563, 13.992], [5.253, 0.637, 14.416], [7.861, 9.859, 17.71]]}, "notes_on_the_results": {"known_limit": "Where our DFT code holds a lanthanide's 4f shell in the core, it uses pslibrary's PAW files with an added f projector. That projector was set by agreement with VASP, so a repeat in VASP isn't wholly independent. "}, "run_times": ["melt and quench of 2 cells with the learned potential PET-MAD, 64 runs (154 atoms): 1,974 to 5,751 s each on 4 vCPUs (AMD EPYC, Intel Xeon).", "r²SCAN relaxation in our DFT code, 128 runs (154 atoms): 101 to 719 s each on 16 vCPUs (AMD EPYC, Intel Xeon).", "HSE06 single point in our DFT code, 4 runs (154 atoms): 476 to 935 s each on 16 vCPUs (AMD EPYC, Intel Xeon)."]}